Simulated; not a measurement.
{"material": "amorphous SiO₂/largely crystalline HfO₂ with an oxide layer of 75% Tl and 25% Sc", "family": "dipole layers between amorphous silica and largely crystalline hafnia", "design": {"dopant": "Sc", "codopant": "Tl", "share": 75}, "added_cations_1e14_per_cm2": {"Sc": 1.81, "Tl": 5.44}, "method": "Learned potentials made this structure. NEP89 quenched the two films, and PET-MAD relaxed them, and then, with every mass set to 25 u, melted the middle of the stack at 5000 K, held it at 3200 K for 4.5 ps, cooled it to 1400 K in 9 ps and then to 100 K, and relaxed it. r²SCAN at 500 eV (PAW, Γ point, dipole correction) then relaxed it for up to 12 steps, towards 0.12 eV/Å. Atoms tagged 0 stayed where the potentials put them, and those tagged 2 moved as one body. The undoped stacks' and crystalline oxides' values were calculated beforehand in the DFT code, with the same PAW files. A threshold shift is the vacuum step of a blank, which is the same stack with a layer of HfO₂, less this stack's.", "check_against_measurements": "This method missed its check: for six elements, differences between mean shifts were 0.32 V off, where 0.25 was allowed and predicting no change gives 0.44. That supports a large change's direction, and not its size. The other quantities are unchecked. Measured with Sc alone, in other stacks: −0.05 V for a whole film of its oxide, with fixed charge taken out (Adachi et al., ECS Transactions 11(4), 157, 2007). No measured shift was compared for Tl.", "limits": "There is no silicon channel, gate metal or fixed charge, and the layer was put at the interface by hand. The potentials have no explicit long-range electrostatics. PET-MAD's energies favour large dipoles more than r²SCAN's do, so it probably exaggerates differences between layers. The slab's free faces can set its gap. The melt's height is fixed by an assumed volume for each oxide, which the added thickness mostly repeats.", "note": "This is one small glass. Its step scatters from glass to glass by 0.6 to 1.2 V, depending on the layer, so only the mean of many is a prediction. A state's shares are as the DFT code divides it among the atoms, and another division would give other shares.", "zero_of_the_shifts": "The blank only adds HfO₂ to HfO₂, which should shift nothing, yet its vacuum step lies 0.26 ± 0.05 V from that of the stack with no layer, for an unknown cause. So the zero of these shifts is unsure by about that much, and those from the blank were mostly more negative than the measured ones.", "threshold_shift_of_all_cells_V": {"mean": -1.043, "standard_error": 0.072, "cells": 125, "mean_from_the_stack_with_no_layer": -0.776}, "r2SCAN": {"vacuum_step_hafnia_less_silica_eV": -0.812, "slab_gap_eV": 3.521, "highest_filled_state_shares": {"Si": 0.02, "O": 0.61, "Hf": 0.02, "Tl": 0.35, "Sc": 0.01}, "lowest_empty_state_shares": {"Si": 0.01, "O": 0.35, "Hf": 0.1, "Tl": 0.52, "Sc": 0.02}, "threshold_shift_V": -1.04, "largest_force_left_eV_per_angstrom": 0.093, "dopants": {"Sc": {"effective_coordination_number": 5.43, "oxygen_bond_angstrom": 2.075, "share_of_its_oxygens_on_Si": 0.0, "share_of_its_oxygens_on_Hf": 0.89}, "Tl": {"effective_coordination_number": 3.25, "oxygen_bond_angstrom": 2.599, "share_of_its_oxygens_on_Si": 0.38, "share_of_its_oxygens_on_Hf": 0.62}}, "Si_O_Si_bridges": 46, "oxygens_on_one_Si": 4, "O_O_bonds": 0}, "structure_from_the_learned_potentials": {"cell_angstrom": [10.5, 10.5, 29.0], "elements": "Si Si Si O O O O O Si O O O O O O O O O Si O Si O O O Si O O O O O Si O Si O O Si Si O Si Si Si O O O Si O O O Si O O Si O Si Si O O O O O O O O Si O O O Si Si O Si Si Hf O O Hf Hf O Hf O O O O O O Hf O Hf O Hf Hf O O Hf Hf O O O O Hf O O Hf O O O O Hf Hf Hf O Hf O O O O O Hf O O O O O Hf O Hf Hf O Hf O O O Hf O Hf O O O O O Hf O O O Tl O Tl O O Tl Sc O Sc Tl Tl O Tl O", "tags": "10100011001001011011010010101011010110001111011001101101000110010101100012212221222112122222121212221112112111221111212111212122111122222121112111111111111111", "positions_angstrom": [[4.731, 8.408, 11.273], [5.356, 6.507, 5.855], [5.449, 1.741, 9.2], [4.18, 5.397, 5.694], [1.628, 4.806, 5.623], [1.114, 8.47, 7.789], [4.67, 2.624, 10.311], [3.417, 2.279, 12.82], [8.049, 5.33, 6.067], [6.78, 2.412, 8.52], [9.943, 1.272, 13.031], [6.089, 2.103, 6.003], [2.906, 4.525, 7.919], [0.738, 0.36, 15.085], [0.042, 10.028, 5.991], [8.769, 2.915, 11.322], [4.643, 7.006, 12.118], [6.75, 5.894, 5.262], [2.907, 5.606, 9.133], [5.719, 9.409, 12.104], [1.043, 8.726, 6.197], [5.392, 8.051, 9.827], [2.514, 9.02, 5.638], [9.442, 9.755, 8.323], [0.66, 1.571, 9.503], [4.476, 9.098, 7.542], [3.321, 9.167, 11.052], [7.927, 3.803, 6.576], [1.439, 10.234, 12.544], [8.487, 1.21, 6.772], [9.836, 3.941, 10.627], [1.992, 0.822, 10.086], [0.017, 8.71, 8.947], [0.055, 4.748, 11.833], [3.513, 2.834, 5.982], [0.218, 10.419, 13.617], [9.122, 1.358, 11.643], [0.571, 7.324, 5.537], [4.574, 1.642, 6.355], [4.758, 7.742, 8.375], [4.671, 2.707, 11.961], [9.962, 0.877, 10.359], [5.952, 0.414, 9.994], [5.88, 1.647, 12.354], [0.358, 5.767, 5.976], [0.538, 3.143, 9.854], [0.784, 9.05, 10.3], [5.62, 6.753, 7.438], [9.351, 6.058, 8.502], [1.579, 5.838, 10.05], [9.04, 4.912, 9.606], [4.083, 9.208, 5.961], [4.099, 5.264, 10.179], [1.269, 5.852, 11.676], [9.804, 0.37, 7.195], [9.621, 7.412, 9.318], [4.896, 7.964, 5.236], [0.142, 5.61, 7.597], [4.504, 1.344, 7.959], [7.931, 0.278, 11.772], [2.654, 5.29, 12.383], [0.369, 1.413, 7.899], [4.37, 0.25, 5.537], [4.162, 5.476, 11.779], [9.456, 5.36, 5.24], [0.809, 7.164, 12.412], [3.315, 7.041, 8.542], [1.909, 9.96, 11.032], [6.339, 0.311, 11.559], [8.207, 6.273, 7.388], [3.06, 4.377, 6.295], [7.349, 2.369, 6.984], [6.668, 7.544, 18.151], [9.94, 5.247, 23.708], [6.444, 8.054, 23.763], [8.165, 10.221, 19.572], [1.194, 9.205, 23.332], [9.942, 10.497, 23.709], [8.191, 3.955, 23.337], [4.768, 3.705, 18.003], [1.192, 7.736, 21.942], [1.191, 5.211, 21.75], [2.941, 5.248, 23.703], [9.915, 1.108, 20.079], [8.178, 1.104, 18.109], [2.942, 1.372, 22.233], [4.796, 1.219, 18.257], [8.194, 9.204, 23.336], [6.439, 2.805, 23.764], [6.441, 1.368, 22.238], [1.192, 3.956, 23.331], [8.19, 2.484, 21.95], [6.535, 1.098, 20.129], [2.943, 6.622, 22.233], [8.204, 4.995, 19.645], [4.701, 10.461, 21.751], [3.804, 9.377, 17.595], [2.943, 8.058, 23.759], [4.698, 5.212, 21.752], [4.693, 3.955, 23.334], [2.905, 1.123, 20.036], [3.002, 3.888, 19.824], [9.991, 7.626, 18.496], [8.193, 7.734, 21.947], [9.962, 9.067, 19.928], [6.533, 6.374, 20.041], [8.191, 5.208, 21.753], [4.706, 5.122, 19.605], [9.934, 2.434, 18.544], [1.188, 10.164, 19.657], [4.695, 7.736, 21.945], [9.94, 1.369, 22.236], [8.217, 3.559, 18.104], [9.917, 6.37, 20.118], [2.881, 1.859, 16.401], [6.437, 3.86, 19.946], [8.192, 10.459, 21.754], [6.468, 2.421, 18.581], [6.442, 5.246, 23.71], [1.157, 1.009, 18.114], [1.154, 3.521, 18.106], [5.094, 4.278, 12.344], [1.191, 10.461, 21.749], [2.142, 0.009, 16.422], [9.945, 8.057, 23.759], [4.529, 10.194, 19.553], [4.696, 9.205, 23.334], [1.19, 2.484, 21.942], [1.239, 4.978, 19.629], [2.988, 7.171, 16.138], [6.282, 9.135, 19.387], [2.938, 6.343, 20.054], [6.444, 6.619, 22.237], [4.693, 2.486, 21.944], [9.942, 6.62, 22.235], [6.443, 10.495, 23.712], [2.944, 10.498, 23.702], [9.948, 3.842, 19.956], [2.94, 2.808, 23.757], [4.779, 6.575, 18.15], [2.995, 2.439, 18.388], [1.084, 6.345, 18.154], [9.943, 2.807, 23.761], [6.283, 8.03, 16.263], [8.861, 7.647, 12.168], [3.465, 9.986, 15.01], [7.949, 9.982, 15.632], [8.383, 8.857, 17.98], [2.863, 9.041, 19.874], [4.912, 1.495, 15.026], [4.388, 8.492, 15.86], [8.332, 6.331, 18.073], [2.795, 7.573, 18.267], [0.648, 7.052, 14.92], [1.607, 3.108, 14.132], [9.754, 9.166, 13.815], [4.269, 5.09, 15.828], [1.073, 8.939, 17.823]]}, "structure_after_r2SCAN": {"cell_angstrom": [10.5, 10.5, 29.0], "elements": "Si Si Si O O O O O Si O O O O O O O O O Si O Si O O O Si O O O O O Si O Si O O Si Si O Si Si Si O O O Si O O O Si O O Si O Si Si O O O O O O O O Si O O O Si Si O Si Si Hf O O Hf Hf O Hf O O O O O O Hf O Hf O Hf Hf O O Hf Hf O O O O Hf O O Hf O O O O Hf Hf Hf O Hf O O O O O Hf O O O O O Hf O Hf Hf O Hf O O O Hf O Hf O O O O O Hf O O O Tl O Tl O O Tl Sc O Sc Tl Tl O Tl O", "tags": "10100011001001011011010010101011010110001111011001101101000110010101100012212221222112122222121212221112112111221111212111212122111122222121112111111111111111", "positions_angstrom": [[4.804, 8.407, 11.236], [5.356, 6.507, 5.855], [5.459, 1.742, 9.193], [4.18, 5.397, 5.694], [1.628, 4.806, 5.623], [1.114, 8.47, 7.789], [4.679, 2.666, 10.246], [3.09, 2.466, 12.486], [8.049, 5.33, 6.067], [6.78, 2.412, 8.52], [10.116, 1.306, 13.006], [6.089, 2.103, 6.003], [2.906, 4.525, 7.919], [1.29, 0.731, 14.93], [0.042, 10.028, 5.991], [8.82, 2.966, 11.387], [4.717, 7.015, 12.092], [6.75, 5.894, 5.262], [2.915, 5.604, 9.13], [5.776, 9.401, 12.093], [1.043, 8.726, 6.197], [5.46, 8.037, 9.796], [2.514, 9.02, 5.638], [9.442, 9.755, 8.323], [0.649, 1.573, 9.508], [4.476, 9.098, 7.542], [3.397, 9.153, 10.94], [7.927, 3.803, 6.576], [1.63, 10.226, 12.492], [8.487, 1.21, 6.772], [9.868, 3.977, 10.649], [1.999, 0.811, 10.018], [0.017, 8.71, 8.947], [0.079, 4.824, 11.829], [3.513, 2.834, 5.982], [0.55, 10.591, 13.64], [9.176, 1.411, 11.696], [0.571, 7.324, 5.537], [4.574, 1.642, 6.355], [4.758, 7.742, 8.375], [4.505, 2.731, 11.879], [9.936, 0.887, 10.371], [5.99, 0.453, 10.034], [5.623, 1.612, 12.396], [0.358, 5.767, 5.976], [0.543, 3.143, 9.875], [0.807, 9.064, 10.284], [5.62, 6.753, 7.438], [9.351, 6.058, 8.502], [1.582, 5.842, 10.026], [9.053, 4.904, 9.6], [4.083, 9.208, 5.961], [4.108, 5.276, 10.175], [1.281, 5.929, 11.648], [9.804, 0.37, 7.195], [9.626, 7.411, 9.318], [4.896, 7.964, 5.236], [0.142, 5.61, 7.597], [4.504, 1.344, 7.959], [7.889, 0.461, 11.94], [2.671, 5.419, 12.378], [0.369, 1.413, 7.899], [4.37, 0.25, 5.537], [4.18, 5.5, 11.773], [9.456, 5.36, 5.24], [0.852, 7.27, 12.343], [3.315, 7.041, 8.542], [1.984, 9.951, 10.957], [6.307, 0.368, 11.617], [8.207, 6.273, 7.388], [3.06, 4.377, 6.295], [7.349, 2.369, 6.984], [7.342, 8.176, 17.973], [10.619, 5.891, 23.483], [7.122, 8.698, 23.538], [8.839, 10.873, 19.357], [1.873, 9.849, 23.107], [10.621, 11.141, 23.484], [8.87, 4.598, 23.112], [5.439, 4.347, 17.772], [1.871, 8.379, 21.716], [1.869, 5.854, 21.525], [3.62, 5.891, 23.478], [10.594, 1.749, 19.857], [8.86, 1.747, 17.896], [3.621, 2.015, 22.008], [5.479, 1.857, 18.005], [8.873, 9.848, 23.111], [7.118, 3.448, 23.539], [7.12, 2.012, 22.014], [1.87, 4.599, 23.106], [8.868, 3.127, 21.725], [7.208, 1.746, 19.9], [3.622, 7.265, 22.008], [8.886, 5.632, 19.423], [5.379, 11.104, 21.526], [4.488, 10.01, 17.373], [3.622, 8.701, 23.534], [5.376, 5.855, 21.527], [5.371, 4.599, 23.109], [3.583, 1.766, 19.797], [3.674, 4.522, 19.6], [10.66, 8.278, 18.287], [8.872, 8.378, 21.722], [10.638, 9.708, 19.712], [7.218, 7.02, 19.817], [8.87, 5.852, 21.528], [5.37, 5.744, 19.393], [10.612, 3.073, 18.324], [1.865, 10.804, 19.444], [5.374, 8.379, 21.72], [10.619, 2.013, 22.011], [8.894, 4.209, 17.889], [10.593, 7.01, 19.893], [3.485, 2.474, 16.176], [7.111, 4.505, 19.723], [8.87, 11.102, 21.529], [7.149, 3.069, 18.362], [7.12, 5.889, 23.485], [1.822, 1.642, 17.898], [1.828, 4.17, 17.892], [5.05, 4.258, 12.345], [1.869, 11.104, 21.524], [2.792, 0.583, 16.22], [10.624, 8.7, 23.534], [5.199, 10.843, 19.324], [5.375, 9.849, 23.109], [1.869, 3.128, 21.717], [1.911, 5.62, 19.41], [3.68, 7.83, 15.927], [6.95, 9.786, 19.173], [3.61, 6.98, 19.828], [7.122, 7.262, 22.012], [5.372, 3.129, 21.719], [10.62, 7.264, 22.01], [7.121, 11.139, 23.487], [3.622, 11.141, 23.477], [10.624, 4.478, 19.738], [3.619, 3.451, 23.532], [5.456, 7.195, 17.949], [3.66, 3.084, 18.152], [1.754, 6.994, 17.938], [10.621, 3.45, 23.536], [6.927, 8.557, 16.055], [9.031, 7.812, 12.484], [4.164, 10.68, 14.83], [8.418, 10.569, 15.494], [9.042, 9.501, 17.772], [3.545, 9.682, 19.652], [5.64, 2.225, 15.087], [5.064, 9.143, 15.615], [9.008, 6.974, 17.857], [3.48, 8.203, 18.045], [1.367, 7.239, 14.925], [1.758, 3.386, 14.161], [10.146, 9.357, 14.103], [5.349, 5.892, 15.641], [1.763, 9.574, 17.612]]}, "run_times": ["melt and quench of 2 cells with the learned potential PET-MAD, 64 runs (158 atoms): 2,250 to 5,019 s each on 4 vCPUs (AMD EPYC, Intel Xeon).", "r²SCAN relaxation, 125 runs (158 atoms): 89 to 966 s each on 16 vCPUs (AMD EPYC, Intel Xeon).", "HSE06 single point, 4 runs (158 atoms): 521 to 695 s each on 16 vCPUs (AMD EPYC, Intel Xeon)."]}